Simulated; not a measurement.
{"formula": "Cu6Au5Si", "space_group": "Immm", "property": "electric field gradients and quadrupole couplings", "method": {"name": "r²SCAN", "program": "dft", "known_error": "These runs use's own PAW data, which differ from the ground state's."}, "notes": ["The gradients are for atoms at rest. Vzz is the tensor's principal value of largest size. A coupling is the size of eQVzz/h, for the isotope's tabulated quadrupole moment Q (Stone, IAEA, INDC(NDS)-0833, 2021). A site's number counts its element's sites in the structure's order.", "Spin–orbit coupling is left out, which can move the gradients at and beside Au. In our tests it moved some heavy elements' by next to nothing, and Bi's in Bi₂Se₃ by over half."], "caution": "Some of these results are doubtful; see the notes after them.", "structure": {"cell": {"a": 4.305, "b": 6.145, "c": 12.867}, "sites": [["Cu", "4g", 0, 0.2921, 0], ["Cu", "8l", 0, 0.2239, 0.3471], ["Au", "2b", 0, 0.5, 0.5], ["Au", "4i", 0, 0, 0.1589], ["Au", "4j", 0.5, 0, 0.3106], ["Si", "2c", 0.5, 0.5, 0]], "relaxed_in": "r²SCAN", "starting_structure": "a calculated one from the Alexandria database"}, "values": {"sites": {"Cu1": {"Vzz_1e21_V_per_m2": 1.81, "asymmetry": 0.01, "isotope": "63Cu", "quadrupole_coupling_size_MHz": 9.63, "highest_NQR_line_MHz": 4.81}, "Cu2": {"Vzz_1e21_V_per_m2": 2.55, "asymmetry": 0.45, "isotope": "63Cu", "quadrupole_coupling_size_MHz": 13.6, "highest_NQR_line_MHz": 7.0}, "Au1": {"Vzz_1e21_V_per_m2": -4.05, "asymmetry": 0.44, "Vzz_axis": "along c", "isotope": "197Au", "quadrupole_coupling_size_MHz": 53.6, "highest_NQR_line_MHz": 27.7}, "Au2": {"Vzz_1e21_V_per_m2": 4.51, "asymmetry": 0.25, "Vzz_axis": "along b", "isotope": "197Au", "quadrupole_coupling_size_MHz": 59.7, "highest_NQR_line_MHz": 30.2}, "Au3": {"Vzz_1e21_V_per_m2": -5.51, "asymmetry": 0.18, "Vzz_axis": "along a", "isotope": "197Au", "quadrupole_coupling_size_MHz": 72.9, "highest_NQR_line_MHz": 36.7}, "Si": {"Vzz_1e21_V_per_m2": -0.71, "asymmetry": 0.49}}}, "ground_state": {"method": "r²SCAN", "program": "dft", "energy_above_hull_meV_per_atom": 34, "magnetic_order": "none"}, "notes_on_the_results": {"notes": ["At Au1, a coarser mesh of k-points changes the gradient by 13%.", "By Löwdin's projections in the DFT code, Au1's d orbitals hold 9.74 electrons, and dxy + dx²−y² − (dxz + dyz)/2 − dz² is −0.01, with z along the axis of Vzz; Au2's d orbitals hold 9.78 electrons, and dxy + dx²−y² − (dxz + dyz)/2 − dz² is −0.01, with z along the axis of Vzz; Au3's d orbitals hold 9.76 electrons, and dxy + dx²−y² − (dxz + dyz)/2 − dz² is +0.01, with z along the axis of Vzz. These counts move charge from anions to cations, so they compare only between sites with like neighbours, and to about 0.03 electron. A positive imbalance makes Vzz more positive, but uneven p orbitals, which aren't counted, often outweigh it.", "The gradient at Au1, Au2 and Au3 is less sure than the known error says. Those of linear gold(I) were 11 to 38% too small, and those of square-planar gold(III) up to 1.9 mm/s off, most of all where the measured one is near zero.", "At Cu1, Cu2 and Si, a coarser mesh of k-points may change the gradient by up to a quarter, or by 0.04 × 10²¹ V/m² where it is small."]}, "run_times": {"this_property": ["r²SCAN single point with electric field gradients (12 atoms, 1,125 k-points): 1.9 min on 4 vCPUs (Intel Xeon).", "r²SCAN single point with electric field gradients on a coarser k-mesh as a check (12 atoms, 540 k-points): 73 s on 4 vCPUs (Intel Xeon).", "r²SCAN single point (12 atoms, 540 k-points): 16 s on 16 vCPUs (AMD EPYC).", "Together these used 17 vCPU-minutes."]}}